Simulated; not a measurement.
{"formula": "Cu2CdSnTeSe3", "space_group": "Cm", "property": "effective masses", "method": {"name": "HSE06 with spin–orbit coupling and without phonons, as the bare bands' conductivity masses, averaged over each edge's carriers at 300 K", "program": "dft"}, "notes": ["Coordinates of k are in the reciprocal axes of the conventional cell.", "The remaining notes are on the crystal's structure and ground state.", "r²SCAN+rVV10 puts Cu's and Ag's filled d levels too high, so such a compound's gap is typically 0.6 to 1.1 eV too narrow, and can close."], "caution": "Some of these results are doubtful; see the notes after them.", "structure": {"cell": {"a": 8.385, "b": 8.365, "c": 7.141, "beta": 125.45}, "sites": [["Cu", "4b", 0, 0.237, 0], ["Cd", "2a", 0.4948, 0, 0.4763], ["Sn", "2a", 0.98, 0, 0.4839], ["Te", "2a", 0.383, 0, 0.777], ["Se", "2a", 0.8825, 0, 0.7668], ["Se", "4b", 0.352, 0.257, 0.2074]], "relaxed_in": "r²SCAN+rVV10", "starting_structure": "a calculated one from the Open Quantum Materials Database"}, "values": {"electron_mass_mₑ": 0.092, "electron_mass_in_the_lightest_direction_mₑ": 0.085, "electron_mass_in_the_heaviest_direction_mₑ": 0.099, "electron_density_of_states_mass_mₑ": 0.082, "effective_density_of_conduction_states_at_300_K_per_cm3": 5.9e+17, "hole_mass_mₑ": 0.5, "hole_mass_in_the_lightest_direction_mₑ": 0.29, "hole_mass_in_the_heaviest_direction_mₑ": 1.3, "hole_density_of_states_mass_mₑ": 0.51, "effective_density_of_valence_states_at_300_K_per_cm3": 9.1e+18}, "ground_state": {"method": "r²SCAN+rVV10", "program": "dft", "energy_above_hull_meV_per_atom": 21, "magnetic_order": "none"}, "notes_on_the_results": {"notes": ["Electrons at 300 K, from the DFT code's levels in HSE06, with spin–orbit coupling. The sums are on a k-mesh of 107,520 points, calculated only where there are carriers. HSE06's levels were found at 204 distinct points, and give a gap of 0.50 eV. The electrons lie in one valley at Γ. Another minimum is 0.28 eV further from the gap, in one valley at the zone-boundary point k = (0, 1, 0).", "Over all their valleys, the conductivity mass is 0.085 mₑ at 9° from the normal to the ab plane, 0.094 along b and 0.099 at 9° from a, with a harmonic mean of 0.092. The density-of-states mass is 0.082 mₑ, and so the complexity factor is 0.8, which is that mass over the conductivity mass's harmonic mean in all three directions, both unrounded, to the power 3/2. Among the calculated states within 0.1 eV of the edge, the next band lies at least 1.89 eV higher at the same wavevector.", "By our limits, HSE06 was made self-consistent on a thinned k-mesh here. In our tests such a mesh left light masses up to 7% off where the direct gap was under 0.8 eV.", "The least direct gap is only 0.50 eV. Light masses often go nearly as that gap, and then share HSE06's error in it. Their mean at 300 K can be well above the mass at the edge itself.", "Holes at 300 K, from the DFT code's levels in HSE06, with spin–orbit coupling. The sums are on a k-mesh of 28,800 points, calculated only where there are carriers. HSE06's levels were found at 730 distinct points, and give a gap of 0.50 eV. The holes lie in one valley at Γ.", "Over all their valleys, the conductivity mass is 0.29 mₑ along b, 0.58 at 4° from the normal to the ab plane and 1.28 at 4° from a, with a harmonic mean of 0.50. The density-of-states mass is 0.51 mₑ, and so the complexity factor is 1.0, which is that mass over the conductivity mass's harmonic mean in all three directions, both unrounded, to the power 3/2. Among the calculated states within 0.1 eV of the edge, the next band lies at least 0.06 eV lower at the same wavevector. At the centre of the edge's valley, the two are 0.08 eV apart."], "on_the_method": {"known_error": "We have no test on so narrow a gap, and in our tests on 15 crystals without moments and with gaps over 1 eV, HSE06's electron masses were typically 10% from the measured ones, while holes' are less sure."}}, "run_times": {"this_property": ["HSE06 single point with band energies, 2 runs (8 atoms, 75 k-points): 48 s (bands at 5 k-points) and 51 s (bands at 3 k-points) on 16 vCPUs (AMD EPYC).", "HSE06 single point (8 atoms, 75 k-points): 61 s on 16 vCPUs (AMD EPYC).", "r²SCAN single point with band energies, 2 runs (8 atoms, 32 k-points, bands at 88 k-points): 37 s each on 4 vCPUs (AMD EPYC).", "HSE06+SOC single point with band energies, 111 runs (8 atoms, 32 k-points): from 3.5 min (bands at 5 k-points) to 8.8 min (bands at 10 k-points) on 16 vCPUs (AMD EPYC), summing to 11 h.", "Together these used 173 vCPU-hours."]}}